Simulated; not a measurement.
{"formula": "HgCdO2", "space_group": "C2/m", "property": "effective masses", "method": {"name": "r²SCAN without spin–orbit coupling or phonons, as the bare bands' conductivity masses, averaged over each edge's carriers at 300 K", "program": "The DFT code and BoltzTraP2 26.3.1"}, "notes": ["A carrier's mass is the harmonic mean over directions.", "The distance to the next band is the least at one k-point, among the states within 0.1 eV of the edge.", "Spin–orbit coupling on its heavy atoms can change the masses markedly.", "Coordinates of k are in the reciprocal axes of the conventional cell.", "The remaining notes are on the crystal's structure and ground state.", "The gap of an oxide of Zn, Cd, In or tetravalent Sn in r²SCAN is often half the real one."], "caution": "Some of these results are doubtful; see the notes after them.", "values": {"electron_mass_mₑ": 0.37, "electron_masses_by_direction_mₑ": {"at 19° from the normal to the ab plane": 0.25, "along b": 0.42, "at 19° from a": 0.58}, "electron_density_of_states_mass_mₑ": 0.39, "effective_density_of_conduction_states_at_300_K_per_cm3": 6.1e+18, "conduction_bottom_at": "Γ", "distance_to_the_next_conduction_band_eV": 3.97, "hole_mass_mₑ": 1.3, "hole_masses_by_direction_mₑ": {"at 2° from the normal to the ab plane": 0.99, "along b": 1.1, "at 2° from a": 2.6}, "hole_density_of_states_mass_mₑ": 3.8, "effective_density_of_valence_states_at_300_K_per_cm3": 1.9e+20, "valence_top_at": "zone-boundary point k = (1, 0, 0)", "distance_to_the_next_valence_band_eV": 0.04}, "structure": {"cell": {"a": 6.043, "b": 3.476, "c": 6.297, "beta": 101.27}, "sites": [["Hg", "2a", 0, 0, 0], ["Cd", "2d", 0, 0.5, 0.5], ["O", "4i", 0.129, 0, 0.3139]], "relaxed_in": "r²SCAN", "starting_structure": "a calculated one from the Materials Project"}, "ground_state": {"method": "r²SCAN", "program": "dft", "energy_above_hull_meV_per_atom": 0, "magnetic_order": "none"}, "notes_on_the_results": {"notes": ["The gap of these bands, 0.95 eV, is well under HSE06's with spin–orbit coupling, 1.97, so a light band's mass is probably too light."], "on_the_method": {"known_error": "These bands' gap is far from HSE06's, which our tests don't cover, and a light band's mass can then be off by a factor of two or more."}}, "run_times": {"this_property": ["r²SCAN single point with band energies, 5 runs (4 atoms, 324 k-points): from 5 s (bands at 242 k-points) to 6 s (bands at 320 k-points) on 4 vCPUs (AMD EPYC), summing to 27 s.", "BoltzTraP2, band interpolation and Boltzmann transport (4 atoms, 3 bands, 758 irreducible k-points): 23 s on 4 vCPUs (AMD EPYC).", "Together these used 3.3 vCPU-minutes."]}}